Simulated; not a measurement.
{"formula": "TiRhSn", "space_group": "Cm", "property": "spin–orbit splittings at the band edges", "method": {"name": "r²SCAN with spin–orbit coupling", "program": "dft", "known_error": "In our tests on 11 semiconductors with no atom heavier than tellurium, r²SCAN's split-off energies were typically 5% under the measured ones (in Carrier and Wei, arXiv:cond-mat/0403409), while its gaps are usually too narrow, and its spin splittings have had only one test against measurement (Sakano et al., arXiv:1205.3005)."}, "notes": ["The bands, and so the gap, were made self-consistent with spin–orbit coupling, with no atom moved.", "Coordinates of k are in the reciprocal axes of the conventional cell.", "The remaining notes are on the crystal's structure and ground state.", "In an intermetallic compound, boride, carbide or silicide of a transition metal, the gap in r²SCAN can be too wide as well as too narrow."], "caution": "Some of these results are doubtful; see the notes after them.", "values": {"r²SCAN_gap_without_the_coupling_eV": 0.43, "r²SCAN_gap_with_the_coupling_eV": 0.41, "valence_top_at": "near k = (0, 0.02, 0.5)", "conduction_bottom_at": "near k = (1, 0.37, −0.5)", "valence_spin_splitting_meV": 11, "valence_spin_splitting_coefficient_α_eV_Å": 0.19, "conduction_spin_splitting_meV": 28}, "structure": {"cell": {"a": 7.623, "b": 4.558, "c": 7.379, "beta": 120.02}, "sites": [["Ti", "2a", 0, 0, 0], ["Ti", "2a", 0.0903, 0, 0.5103], ["Rh", "2a", 0.2863, 0, 0.9127], ["Rh", "2a", 0.3385, 0, 0.3526], ["Sn", "2a", 0.5549, 0, 0.7695], ["Sn", "2a", 0.6439, 0, 0.2819]], "relaxed_in": "r²SCAN", "starting_structure": "a calculated one from the Alexandria database"}, "ground_state": {"method": "r²SCAN", "program": "dft", "energy_above_hull_meV_per_atom": 9, "magnetic_order": "none"}, "notes_on_the_results": {"notes": ["r²SCAN's gap with the coupling, 0.41 eV, is well under HSE06's with spin–orbit coupling, 0.72, which can make the spin splittings many times too large.", "Without the coupling, neither edge is a threefold level that lies clear of the other bands, so no split-off energy is given.", "Spins at the valence edge: the band's two branches lie 11 meV apart. The edge lies 0.029 Å⁻¹ from the zone-boundary point k = (0, 0, 0.5), where time reversal makes them meet, and 2.3 meV higher than the band there. Near that point they part by 2αk, with a linear coefficient α of 0.19 eV Å along [0 1 0] and next to nothing across it. The spins keep mostly to one axis, roughly along [1 0 3]. Their component along it makes up 95% of their squared length, with each direction of k weighted by its splitting squared. Rashba's pattern makes up 32% of the spins' squared length, with the same weights.", "Spins at the conduction edge: the band's two branches lie 28 meV apart, with their spins along [1 0 3]. The edge is a valley away from the k-points at which time reversal makes them meet, so it has no linear coefficient. Of such points the band comes nearest to the edge at the zone-boundary point k = (0.5, 0.5, −0.5), 60 meV higher, near which its branches part by 2αk, with α of 0.10 eV Å roughly along [0 3 1], under 0.05 roughly along [1 3 −3], and next to nothing at right angles to both.", "The remaining notes are on the crystal's structure and ground state.", "Learned potentials relaxed some other structures of this formula and put them higher, and DFT didn't calculate them, so one may still be lower."]}, "run_times": {"this_property": ["r²SCAN+SOC single point with band energies (6 atoms, 135 k-points, with a search for the band edges over many further k-points): 19 s on 16 vCPUs (AMD EPYC)."]}}